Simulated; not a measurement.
{"series": "XPS shifts: oxygen vacancies in amorphous In–Ga–Zn oxide (In:Ga:Zn = 2:1:2)", "what_changes": "the site", "about": "These values are gathered from the members' own records, and the series may have further members that aren't given here. A pair of members is compared in the methods that have both. The methods disagree on it if two put it in opposite orders, each by more than any stated margin, and it's otherwise too close to tell if one is within that margin. Signs are counted likewise. A percentage is null where the mean size is within the margin. Agreement between methods doesn't show that they're right.", "quantities": [{"quantity": "the change from the perfect film in the mean initial-state shift of the O within 4 Å of the defect at charge 0, in eV", "methods_and_checks": ["Plane-wave PAW DFT in VASP 6.6.1, with the potentials In_d, Ga_d_GW, Zn, O and H, at 450 eV, in a periodic amorphous cell of about 72 metal atoms, made self-consistent at the one k-point (¼, ¼, ¼). Each run begins with a rough one in PBEsol, which in a charged cell gives a BRMIX warning, as it starts from neutral atoms. Every run is a single point at a structure that r²SCAN relaxed in our DFT code, in a cell that a learned potential had quenched. A defect's structure is a minimum from a search about one site. It needn't be the lowest there, nor its charge the stable one. The cell has one defect for about 100 O, and a uniform background cancels any charge. Its O are matched to the perfect film's by the least movement, which also names any vacant site, and a distance from the defect is from the nearest of that site and its H. r²SCAN and LAK are meta-GGAs, and HSE06 is a screened hybrid. A shift is a core electron's binding energy, as XPS sees it, less its element's mean in the perfect cell. An initial-state shift has no hole, and is that of the depth of r²SCAN's 1s level, for the metals too. A shift with the hole comes from the cost in total energy of taking an electron from one atom's O 1s, In 3d, Ga 2p or Zn 2p shell and out of the cell, while the valence electrons relax, without spin, and the atoms and the other core electrons are held. That cost less the 1s level's depth is set against its mean over eight O, or two atoms of that metal, drawn at random from the perfect cell, and the difference is added to the initial-state shift. A defect's cell is aligned with the perfect one on the levels of the half of the atoms that lie furthest from the defect. The atoms described are any hydroxyl's O, the nearest metal to any H on metal and, where electrons are trapped, the nearby metal or pair of metals whose spheres gain most s electrons in r²SCAN. Beside an H, those must also match the metals that hold the electrons in our DFT code. If that leaves no O or no metal, the most changed one is added, which is that within 4 Å whose 1s level the defect moves most, up or down. In, Ga and Zn count as bonded to O within 2.65, 2.35 and 2.5 Å, and to H within 2.45, 2.2 and 2.25, and H to O within 1.3. An initial-state shift can have the wrong sign beside a defect: in our first 450 or so defects, r²SCAN's hole added 0.4 to 1.0 eV at a hydroxyl, and took 0.3 to 1.0 eV from a metal with trapped electrons, 0.2 ± 0.1 from a hydride's metal and 0.1 ± 0.2 from an O beside a vacancy. Beside a charged defect that was alone, with no free carriers, the shifts would be roughly 0.2 eV higher for each positive charge and lower for each negative one, which can be 100% of them, and that isn't added. The few drawn atoms leave the zero of the shifts with a hole unsure by about 0.04 eV, or 8% of a shift of 0.5 eV. In five defects' cells, a cutoff of 600 eV or four k-points moved r²SCAN's shifts by at most 0.01 eV, or 2% of their mean size. Between gases, such shifts were within about 5% of those of PySCF with all electrons, though each metal had only two or three gases. No larger cell was tried, and no second code has repeated a film. Against hydroxyls' measured O 1s shifts in eight crystalline hydroxides and oxyhydroxides, r²SCAN's were 14% (0.16 eV) off on average, mostly too small, which passes our bar of 25%. LAK's and HSE06's were 12% off. In amorphous InGaZnO₄, ZnGa₂O₄ and ZnAl₂O₄, seven separations of O 1s from a metal's line, less the same in that metal's own oxide, were 92% (0.23 eV) off in r²SCAN, which misses that bar, though the sources themselves scatter by 0.1 to 0.3 eV. The shifts of metal–metal bonds in GaSe and InSe had the right sign and were 33% too small, but are too few for a test. No shift at a vacancy or a hydride was checked."], "members": [{"member": "cell 1, site 73"}, {"member": "cell 1, site 77", "r²SCAN": 0.02}, {"member": "cell 1, site 81", "r²SCAN": -0.08}, {"member": "cell 1, site 93", "note": "Its form is shallow in r²SCAN, and may ionise in a larger cell."}, {"member": "cell 2, site 106", "r²SCAN": -0.03}, {"member": "cell 2, site 87", "r²SCAN": -0.04}, {"member": "cell 2, site 93", "r²SCAN": 0.03}, {"member": "cell 2, site 97", "r²SCAN": 0.04}, {"member": "cell 3, site 115", "r²SCAN": 0.08}, {"member": "cell 3, site 116", "r²SCAN": 0.09}, {"member": "cell 3, site 140", "r²SCAN": -0.07}, {"member": "cell 3, site 75", "r²SCAN": -0.05}, {"member": "cell 4, site 117", "note": "Its form is shallow in r²SCAN, and may ionise in a larger cell.", "r²SCAN": -0.01}, {"member": "cell 4, site 146", "r²SCAN": 0.0}, {"member": "cell 4, site 157", "note": "Its form is shallow in r²SCAN, and may ionise in a larger cell.", "r²SCAN": -0.05}, {"member": "cell 4, site 93", "r²SCAN": -0.16}, {"member": "cell 5, site 114", "note": "Its form leaves a lasting rearrangement of the film.", "r²SCAN": 0.04}, {"member": "cell 5, site 157", "r²SCAN": -0.04}, {"member": "cell 5, site 159"}, {"member": "cell 6, site 117", "r²SCAN": 0.07}, {"member": "cell 6, site 137", "note": "Its form is shallow in r²SCAN, and may ionise in a larger cell.", "r²SCAN": 0.16}, {"member": "cell 6, site 78", "r²SCAN": -0.09}, {"member": "cell 6, site 87", "r²SCAN": 0.17}, {"member": "cell 7, site 105", "note": "Its form is shallow in r²SCAN, and may ionise in a larger cell."}, {"member": "cell 7, site 113"}, {"member": "cell 7, site 159", "r²SCAN": 0.0}, {"member": "cell 7, site 71", "r²SCAN": -0.03}]}, {"quantity": "the change from the perfect film in the number of the cell's O with an initial-state shift of over +0.8 eV at charge 0", "methods_and_checks": ["Plane-wave PAW DFT in VASP 6.6.1, with the potentials In_d, Ga_d_GW, Zn, O and H, at 450 eV, in a periodic amorphous cell of about 72 metal atoms, made self-consistent at the one k-point (¼, ¼, ¼). Each run begins with a rough one in PBEsol, which in a charged cell gives a BRMIX warning, as it starts from neutral atoms. Every run is a single point at a structure that r²SCAN relaxed in our DFT code, in a cell that a learned potential had quenched. A defect's structure is a minimum from a search about one site. It needn't be the lowest there, nor its charge the stable one. The cell has one defect for about 100 O, and a uniform background cancels any charge. Its O are matched to the perfect film's by the least movement, which also names any vacant site, and a distance from the defect is from the nearest of that site and its H. r²SCAN and LAK are meta-GGAs, and HSE06 is a screened hybrid. A shift is a core electron's binding energy, as XPS sees it, less its element's mean in the perfect cell. An initial-state shift has no hole, and is that of the depth of r²SCAN's 1s level, for the metals too. A shift with the hole comes from the cost in total energy of taking an electron from one atom's O 1s, In 3d, Ga 2p or Zn 2p shell and out of the cell, while the valence electrons relax, without spin, and the atoms and the other core electrons are held. That cost less the 1s level's depth is set against its mean over eight O, or two atoms of that metal, drawn at random from the perfect cell, and the difference is added to the initial-state shift. A defect's cell is aligned with the perfect one on the levels of the half of the atoms that lie furthest from the defect. The atoms described are any hydroxyl's O, the nearest metal to any H on metal and, where electrons are trapped, the nearby metal or pair of metals whose spheres gain most s electrons in r²SCAN. Beside an H, those must also match the metals that hold the electrons in our DFT code. If that leaves no O or no metal, the most changed one is added, which is that within 4 Å whose 1s level the defect moves most, up or down. In, Ga and Zn count as bonded to O within 2.65, 2.35 and 2.5 Å, and to H within 2.45, 2.2 and 2.25, and H to O within 1.3. An initial-state shift can have the wrong sign beside a defect: in our first 450 or so defects, r²SCAN's hole added 0.4 to 1.0 eV at a hydroxyl, and took 0.3 to 1.0 eV from a metal with trapped electrons, 0.2 ± 0.1 from a hydride's metal and 0.1 ± 0.2 from an O beside a vacancy. Beside a charged defect that was alone, with no free carriers, the shifts would be roughly 0.2 eV higher for each positive charge and lower for each negative one, which can be 100% of them, and that isn't added. The few drawn atoms leave the zero of the shifts with a hole unsure by about 0.04 eV, or 8% of a shift of 0.5 eV. In five defects' cells, a cutoff of 600 eV or four k-points moved r²SCAN's shifts by at most 0.01 eV, or 2% of their mean size. Between gases, such shifts were within about 5% of those of PySCF with all electrons, though each metal had only two or three gases. No larger cell was tried, and no second code has repeated a film. Against hydroxyls' measured O 1s shifts in eight crystalline hydroxides and oxyhydroxides, r²SCAN's were 14% (0.16 eV) off on average, mostly too small, which passes our bar of 25%. LAK's and HSE06's were 12% off. In amorphous InGaZnO₄, ZnGa₂O₄ and ZnAl₂O₄, seven separations of O 1s from a metal's line, less the same in that metal's own oxide, were 92% (0.23 eV) off in r²SCAN, which misses that bar, though the sources themselves scatter by 0.1 to 0.3 eV. The shifts of metal–metal bonds in GaSe and InSe had the right sign and were 33% too small, but are too few for a test. No shift at a vacancy or a hydride was checked."], "members": [{"member": "cell 1, site 73", "r²SCAN": 0.0}, {"member": "cell 1, site 77", "r²SCAN": 0.0}, {"member": "cell 1, site 81", "r²SCAN": 0.0}, {"member": "cell 1, site 93", "note": "Its form is shallow in r²SCAN, and may ionise in a larger cell.", "r²SCAN": 0.0}, {"member": "cell 2, site 106", "r²SCAN": -1.0}, {"member": "cell 2, site 87", "r²SCAN": 0.0}, {"member": "cell 2, site 93", "r²SCAN": 0.0}, {"member": "cell 2, site 97", "r²SCAN": 0.0}, {"member": "cell 3, site 115", "r²SCAN": 0.0}, {"member": "cell 3, site 116", "r²SCAN": 1.0}, {"member": "cell 3, site 140", "r²SCAN": 0.0}, {"member": "cell 3, site 75", "r²SCAN": 0.0}, {"member": "cell 4, site 117", "note": "Its form is shallow in r²SCAN, and may ionise in a larger cell.", "r²SCAN": -1.0}, {"member": "cell 4, site 146", "r²SCAN": -1.0}, {"member": "cell 4, site 157", "note": "Its form is shallow in r²SCAN, and may ionise in a larger cell.", "r²SCAN": -2.0}, {"member": "cell 4, site 93", "r²SCAN": 0.0}, {"member": "cell 5, site 114", "note": "Its form leaves a lasting rearrangement of the film.", "r²SCAN": -1.0}, {"member": "cell 5, site 157", "r²SCAN": -2.0}, {"member": "cell 5, site 159", "r²SCAN": -2.0}, {"member": "cell 6, site 117", "r²SCAN": 0.0}, {"member": "cell 6, site 137", "note": "Its form is shallow in r²SCAN, and may ionise in a larger cell.", "r²SCAN": 2.0}, {"member": "cell 6, site 78", "r²SCAN": 1.0}, {"member": "cell 6, site 87", "r²SCAN": 1.0}, {"member": "cell 7, site 105", "note": "Its form is shallow in r²SCAN, and may ionise in a larger cell.", "r²SCAN": -1.0}, {"member": "cell 7, site 113", "r²SCAN": -1.0}, {"member": "cell 7, site 159", "r²SCAN": 0.0}, {"member": "cell 7, site 71", "r²SCAN": -1.0}]}, {"quantity": "the change from the perfect film in the mean initial-state shift of the O within 4 Å of the defect at charge +2, in eV", "methods_and_checks": ["Plane-wave PAW DFT in VASP 6.6.1, with the potentials In_d, Ga_d_GW, Zn, O and H, at 450 eV, in a periodic amorphous cell of about 72 metal atoms, made self-consistent at the one k-point (¼, ¼, ¼). Each run begins with a rough one in PBEsol, which in a charged cell gives a BRMIX warning, as it starts from neutral atoms. Every run is a single point at a structure that r²SCAN relaxed in our DFT code, in a cell that a learned potential had quenched. A defect's structure is a minimum from a search about one site. It needn't be the lowest there, nor its charge the stable one. The cell has one defect for about 100 O, and a uniform background cancels any charge. Its O are matched to the perfect film's by the least movement, which also names any vacant site, and a distance from the defect is from the nearest of that site and its H. r²SCAN and LAK are meta-GGAs, and HSE06 is a screened hybrid. A shift is a core electron's binding energy, as XPS sees it, less its element's mean in the perfect cell. An initial-state shift has no hole, and is that of the depth of r²SCAN's 1s level, for the metals too. A shift with the hole comes from the cost in total energy of taking an electron from one atom's O 1s, In 3d, Ga 2p or Zn 2p shell and out of the cell, while the valence electrons relax, without spin, and the atoms and the other core electrons are held. That cost less the 1s level's depth is set against its mean over eight O, or two atoms of that metal, drawn at random from the perfect cell, and the difference is added to the initial-state shift. A defect's cell is aligned with the perfect one on the levels of the half of the atoms that lie furthest from the defect. The atoms described are any hydroxyl's O, the nearest metal to any H on metal and, where electrons are trapped, the nearby metal or pair of metals whose spheres gain most s electrons in r²SCAN. Beside an H, those must also match the metals that hold the electrons in our DFT code. If that leaves no O or no metal, the most changed one is added, which is that within 4 Å whose 1s level the defect moves most, up or down. In, Ga and Zn count as bonded to O within 2.65, 2.35 and 2.5 Å, and to H within 2.45, 2.2 and 2.25, and H to O within 1.3. An initial-state shift can have the wrong sign beside a defect: in our first 450 or so defects, r²SCAN's hole added 0.4 to 1.0 eV at a hydroxyl, and took 0.3 to 1.0 eV from a metal with trapped electrons, 0.2 ± 0.1 from a hydride's metal and 0.1 ± 0.2 from an O beside a vacancy. Beside a charged defect that was alone, with no free carriers, the shifts would be roughly 0.2 eV higher for each positive charge and lower for each negative one, which can be 100% of them, and that isn't added. The few drawn atoms leave the zero of the shifts with a hole unsure by about 0.04 eV, or 8% of a shift of 0.5 eV. In five defects' cells, a cutoff of 600 eV or four k-points moved r²SCAN's shifts by at most 0.01 eV, or 2% of their mean size. Between gases, such shifts were within about 5% of those of PySCF with all electrons, though each metal had only two or three gases. No larger cell was tried, and no second code has repeated a film. Against hydroxyls' measured O 1s shifts in eight crystalline hydroxides and oxyhydroxides, r²SCAN's were 14% (0.16 eV) off on average, mostly too small, which passes our bar of 25%. LAK's and HSE06's were 12% off. In amorphous InGaZnO₄, ZnGa₂O₄ and ZnAl₂O₄, seven separations of O 1s from a metal's line, less the same in that metal's own oxide, were 92% (0.23 eV) off in r²SCAN, which misses that bar, though the sources themselves scatter by 0.1 to 0.3 eV. The shifts of metal–metal bonds in GaSe and InSe had the right sign and were 33% too small, but are too few for a test. No shift at a vacancy or a hydride was checked."], "members": [{"member": "cell 1, site 73", "r²SCAN": 0.28}, {"member": "cell 1, site 77", "note": "Its form leaves a lasting rearrangement of the film.", "r²SCAN": 0.1}, {"member": "cell 1, site 81", "note": "Its form leaves a lasting rearrangement of the film. Its form lies over another that a wider search found at its site."}, {"member": "cell 1, site 93", "r²SCAN": 0.03}, {"member": "cell 2, site 106", "r²SCAN": -0.01}, {"member": "cell 2, site 87", "note": "Its form lies over another that a wider search found at its site."}, {"member": "cell 2, site 87, from a later search", "note": "Its form leaves a lasting rearrangement of the film."}, {"member": "cell 2, site 93", "note": "Its form leaves a lasting rearrangement of the film.", "r²SCAN": 0.22}, {"member": "cell 2, site 97", "note": "Its form lies over another that a wider search found at its site.", "r²SCAN": 0.33}, {"member": "cell 2, site 97, from a later search", "r²SCAN": 0.29}, {"member": "cell 3, site 115", "r²SCAN": 0.2}, {"member": "cell 3, site 116"}, {"member": "cell 3, site 140", "r²SCAN": 0.07}, {"member": "cell 3, site 75", "r²SCAN": 0.07}, {"member": "cell 4, site 117", "note": "Its form leaves a lasting rearrangement of the film.", "r²SCAN": 0.06}, {"member": "cell 4, site 146", "r²SCAN": 0.08}, {"member": "cell 4, site 157", "note": "Its form lies over another that a wider search found at its site."}, {"member": "cell 4, site 93", "note": "Its form leaves a lasting rearrangement of the film.", "r²SCAN": -0.28}, {"member": "cell 5, site 114", "note": "Its form leaves a lasting rearrangement of the film. Its form lies over another that a wider search found at its site.", "r²SCAN": 0.22}, {"member": "cell 5, site 114, from a later search", "note": "Its form lies over another that a wider search found at its site."}, {"member": "cell 5, site 126"}, {"member": "cell 5, site 157", "note": "Its form leaves a lasting rearrangement of the film. Its form lies over another that a wider search found at its site."}, {"member": "cell 5, site 159", "r²SCAN": 0.21}, {"member": "cell 6, site 117", "r²SCAN": 0.48}, {"member": "cell 6, site 137", "note": "Its form leaves a lasting rearrangement of the film."}, {"member": "cell 6, site 78", "r²SCAN": -0.01}, {"member": "cell 6, site 87", "note": "Its form leaves a lasting rearrangement of the film."}, {"member": "cell 7, site 105", "r²SCAN": 0.18}, {"member": "cell 7, site 113", "note": "Its form leaves a lasting rearrangement of the film.", "r²SCAN": 0.07}, {"member": "cell 7, site 159", "r²SCAN": 0.19}, {"member": "cell 7, site 71", "note": "Its form leaves a lasting rearrangement of the film.", "r²SCAN": 0.19}]}, {"quantity": "the change from the perfect film in the number of the cell's O with an initial-state shift of over +0.8 eV at charge +2", "methods_and_checks": ["Plane-wave PAW DFT in VASP 6.6.1, with the potentials In_d, Ga_d_GW, Zn, O and H, at 450 eV, in a periodic amorphous cell of about 72 metal atoms, made self-consistent at the one k-point (¼, ¼, ¼). Each run begins with a rough one in PBEsol, which in a charged cell gives a BRMIX warning, as it starts from neutral atoms. Every run is a single point at a structure that r²SCAN relaxed in our DFT code, in a cell that a learned potential had quenched. A defect's structure is a minimum from a search about one site. It needn't be the lowest there, nor its charge the stable one. The cell has one defect for about 100 O, and a uniform background cancels any charge. Its O are matched to the perfect film's by the least movement, which also names any vacant site, and a distance from the defect is from the nearest of that site and its H. r²SCAN and LAK are meta-GGAs, and HSE06 is a screened hybrid. A shift is a core electron's binding energy, as XPS sees it, less its element's mean in the perfect cell. An initial-state shift has no hole, and is that of the depth of r²SCAN's 1s level, for the metals too. A shift with the hole comes from the cost in total energy of taking an electron from one atom's O 1s, In 3d, Ga 2p or Zn 2p shell and out of the cell, while the valence electrons relax, without spin, and the atoms and the other core electrons are held. That cost less the 1s level's depth is set against its mean over eight O, or two atoms of that metal, drawn at random from the perfect cell, and the difference is added to the initial-state shift. A defect's cell is aligned with the perfect one on the levels of the half of the atoms that lie furthest from the defect. The atoms described are any hydroxyl's O, the nearest metal to any H on metal and, where electrons are trapped, the nearby metal or pair of metals whose spheres gain most s electrons in r²SCAN. Beside an H, those must also match the metals that hold the electrons in our DFT code. If that leaves no O or no metal, the most changed one is added, which is that within 4 Å whose 1s level the defect moves most, up or down. In, Ga and Zn count as bonded to O within 2.65, 2.35 and 2.5 Å, and to H within 2.45, 2.2 and 2.25, and H to O within 1.3. An initial-state shift can have the wrong sign beside a defect: in our first 450 or so defects, r²SCAN's hole added 0.4 to 1.0 eV at a hydroxyl, and took 0.3 to 1.0 eV from a metal with trapped electrons, 0.2 ± 0.1 from a hydride's metal and 0.1 ± 0.2 from an O beside a vacancy. Beside a charged defect that was alone, with no free carriers, the shifts would be roughly 0.2 eV higher for each positive charge and lower for each negative one, which can be 100% of them, and that isn't added. The few drawn atoms leave the zero of the shifts with a hole unsure by about 0.04 eV, or 8% of a shift of 0.5 eV. In five defects' cells, a cutoff of 600 eV or four k-points moved r²SCAN's shifts by at most 0.01 eV, or 2% of their mean size. Between gases, such shifts were within about 5% of those of PySCF with all electrons, though each metal had only two or three gases. No larger cell was tried, and no second code has repeated a film. Against hydroxyls' measured O 1s shifts in eight crystalline hydroxides and oxyhydroxides, r²SCAN's were 14% (0.16 eV) off on average, mostly too small, which passes our bar of 25%. LAK's and HSE06's were 12% off. In amorphous InGaZnO₄, ZnGa₂O₄ and ZnAl₂O₄, seven separations of O 1s from a metal's line, less the same in that metal's own oxide, were 92% (0.23 eV) off in r²SCAN, which misses that bar, though the sources themselves scatter by 0.1 to 0.3 eV. The shifts of metal–metal bonds in GaSe and InSe had the right sign and were 33% too small, but are too few for a test. No shift at a vacancy or a hydride was checked."], "members": [{"member": "cell 1, site 73", "r²SCAN": 1.0}, {"member": "cell 1, site 77", "note": "Its form leaves a lasting rearrangement of the film.", "r²SCAN": 0.0}, {"member": "cell 1, site 81", "note": "Its form leaves a lasting rearrangement of the film. Its form lies over another that a wider search found at its site.", "r²SCAN": 3.0}, {"member": "cell 1, site 93", "r²SCAN": 2.0}, {"member": "cell 2, site 106", "r²SCAN": 1.0}, {"member": "cell 2, site 87", "note": "Its form lies over another that a wider search found at its site.", "r²SCAN": 0.0}, {"member": "cell 2, site 87, from a later search", "note": "Its form leaves a lasting rearrangement of the film.", "r²SCAN": 1.0}, {"member": "cell 2, site 93", "note": "Its form leaves a lasting rearrangement of the film.", "r²SCAN": 2.0}, {"member": "cell 2, site 97", "note": "Its form lies over another that a wider search found at its site.", "r²SCAN": -1.0}, {"member": "cell 2, site 97, from a later search", "r²SCAN": -1.0}, {"member": "cell 3, site 115", "r²SCAN": 1.0}, {"member": "cell 3, site 116", "r²SCAN": 1.0}, {"member": "cell 3, site 140", "r²SCAN": 0.0}, {"member": "cell 3, site 75", "r²SCAN": 0.0}, {"member": "cell 4, site 117", "note": "Its form leaves a lasting rearrangement of the film.", "r²SCAN": 0.0}, {"member": "cell 4, site 146", "r²SCAN": 1.0}, {"member": "cell 4, site 157", "note": "Its form lies over another that a wider search found at its site.", "r²SCAN": -1.0}, {"member": "cell 4, site 93", "note": "Its form leaves a lasting rearrangement of the film.", "r²SCAN": -2.0}, {"member": "cell 5, site 114", "note": "Its form leaves a lasting rearrangement of the film. Its form lies over another that a wider search found at its site.", "r²SCAN": 0.0}, {"member": "cell 5, site 114, from a later search", "note": "Its form lies over another that a wider search found at its site.", "r²SCAN": 0.0}, {"member": "cell 5, site 126", "r²SCAN": 2.0}, {"member": "cell 5, site 157", "note": "Its form leaves a lasting rearrangement of the film. Its form lies over another that a wider search found at its site.", "r²SCAN": 0.0}, {"member": "cell 5, site 159", "r²SCAN": 2.0}, {"member": "cell 6, site 117", "r²SCAN": 0.0}, {"member": "cell 6, site 137", "note": "Its form leaves a lasting rearrangement of the film.", "r²SCAN": 1.0}, {"member": "cell 6, site 78", "r²SCAN": 1.0}, {"member": "cell 6, site 87", "note": "Its form leaves a lasting rearrangement of the film.", "r²SCAN": 2.0}, {"member": "cell 7, site 105", "r²SCAN": 1.0}, {"member": "cell 7, site 113", "note": "Its form leaves a lasting rearrangement of the film.", "r²SCAN": 2.0}, {"member": "cell 7, site 159", "r²SCAN": 1.0}, {"member": "cell 7, site 71", "note": "Its form leaves a lasting rearrangement of the film.", "r²SCAN": 0.0}]}, {"quantity": "the In 3d shift of a metal with a share of the trapped electrons at charge 0, with the hole, in eV", "methods_and_checks": ["Plane-wave PAW DFT in VASP 6.6.1, with the potentials In_d, Ga_d_GW, Zn, O and H, at 450 eV, in a periodic amorphous cell of about 72 metal atoms, made self-consistent at the one k-point (¼, ¼, ¼). Each run begins with a rough one in PBEsol, which in a charged cell gives a BRMIX warning, as it starts from neutral atoms. Every run is a single point at a structure that r²SCAN relaxed in our DFT code, in a cell that a learned potential had quenched. A defect's structure is a minimum from a search about one site. It needn't be the lowest there, nor its charge the stable one. The cell has one defect for about 100 O, and a uniform background cancels any charge. Its O are matched to the perfect film's by the least movement, which also names any vacant site, and a distance from the defect is from the nearest of that site and its H. r²SCAN and LAK are meta-GGAs, and HSE06 is a screened hybrid. A shift is a core electron's binding energy, as XPS sees it, less its element's mean in the perfect cell. An initial-state shift has no hole, and is that of the depth of r²SCAN's 1s level, for the metals too. A shift with the hole comes from the cost in total energy of taking an electron from one atom's O 1s, In 3d, Ga 2p or Zn 2p shell and out of the cell, while the valence electrons relax, without spin, and the atoms and the other core electrons are held. That cost less the 1s level's depth is set against its mean over eight O, or two atoms of that metal, drawn at random from the perfect cell, and the difference is added to the initial-state shift. A defect's cell is aligned with the perfect one on the levels of the half of the atoms that lie furthest from the defect. The atoms described are any hydroxyl's O, the nearest metal to any H on metal and, where electrons are trapped, the nearby metal or pair of metals whose spheres gain most s electrons in r²SCAN. Beside an H, those must also match the metals that hold the electrons in our DFT code. If that leaves no O or no metal, the most changed one is added, which is that within 4 Å whose 1s level the defect moves most, up or down. In, Ga and Zn count as bonded to O within 2.65, 2.35 and 2.5 Å, and to H within 2.45, 2.2 and 2.25, and H to O within 1.3. An initial-state shift can have the wrong sign beside a defect: in our first 450 or so defects, r²SCAN's hole added 0.4 to 1.0 eV at a hydroxyl, and took 0.3 to 1.0 eV from a metal with trapped electrons, 0.2 ± 0.1 from a hydride's metal and 0.1 ± 0.2 from an O beside a vacancy. Beside a charged defect that was alone, with no free carriers, the shifts would be roughly 0.2 eV higher for each positive charge and lower for each negative one, which can be 100% of them, and that isn't added. The few drawn atoms leave the zero of the shifts with a hole unsure by about 0.04 eV, or 8% of a shift of 0.5 eV. In five defects' cells, a cutoff of 600 eV or four k-points moved r²SCAN's shifts by at most 0.01 eV, or 2% of their mean size. Between gases, such shifts were within about 5% of those of PySCF with all electrons, though each metal had only two or three gases. No larger cell was tried, and no second code has repeated a film. Against hydroxyls' measured O 1s shifts in eight crystalline hydroxides and oxyhydroxides, r²SCAN's were 14% (0.16 eV) off on average, mostly too small, which passes our bar of 25%. LAK's and HSE06's were 12% off. In amorphous InGaZnO₄, ZnGa₂O₄ and ZnAl₂O₄, seven separations of O 1s from a metal's line, less the same in that metal's own oxide, were 92% (0.23 eV) off in r²SCAN, which misses that bar, though the sources themselves scatter by 0.1 to 0.3 eV. The shifts of metal–metal bonds in GaSe and InSe had the right sign and were 33% too small, but are too few for a test. No shift at a vacancy or a hydride was checked."], "members": [{"member": "cell 1, site 73, In 2 (4 O)", "r²SCAN": -0.58, "LAK": -0.61, "HSE06": -0.66}, {"member": "cell 1, site 77, In 18 (4 O)", "r²SCAN": -0.04, "LAK": -0.06, "HSE06": -0.05}, {"member": "cell 1, site 77, In 7 (4 O)", "r²SCAN": -0.52, "LAK": -0.51}, {"member": "cell 1, site 93, In 6 (3 O)", "note": "Its form is shallow in r²SCAN, and may ionise in a larger cell.", "r²SCAN": -0.7, "LAK": -0.72, "HSE06": -0.78}, {"member": "cell 2, site 87, In 22 (4 O)", "r²SCAN": -0.18, "LAK": -0.19, "HSE06": -0.2}, {"member": "cell 2, site 93, In 24 (5 O)", "LAK": -0.12, "HSE06": -0.21}, {"member": "cell 3, site 115, In 12 (4 O)", "r²SCAN": -0.19, "LAK": -0.2}, {"member": "cell 3, site 116, In 21 (4 O)", "r²SCAN": -0.05, "LAK": -0.06, "HSE06": -0.09}, {"member": "cell 3, site 140, In 26 (5 O)", "r²SCAN": -0.17, "LAK": -0.18, "HSE06": -0.2}, {"member": "cell 4, site 117, In 18 (3 O)", "note": "Its form is shallow in r²SCAN, and may ionise in a larger cell.", "LAK": -0.53, "HSE06": -0.67}, {"note": "Its form is shallow in r²SCAN, and may ionise in a larger cell.", "LAK": -0.58, "HSE06": -0.7}, {"member": "cell 4, site 93, In 19 (4 O)", "r²SCAN": -0.17, "LAK": -0.21}, {"r²SCAN": 0.02, "LAK": -0.01, "HSE06": 0.0}, {"member": "cell 6, site 117, In 7 (5 O)", "r²SCAN": -0.5, "LAK": -0.51, "HSE06": -0.6}, {"member": "cell 6, site 137, In 13 (4 O)", "note": "Its form is shallow in r²SCAN, and may ionise in a larger cell.", "r²SCAN": -0.9, "LAK": -0.95, "HSE06": -1.06}, {"member": "cell 6, site 78, In 5 (4 O)", "LAK": -0.1, "HSE06": -0.19}, {"member": "cell 6, site 87, In 0 (4 O)", "r²SCAN": -0.08, "LAK": -0.03, "HSE06": -0.12}, {"member": "cell 7, site 105, In 3 (4 O)", "note": "Its form is shallow in r²SCAN, and may ionise in a larger cell.", "r²SCAN": -0.72, "LAK": -0.72, "HSE06": -0.86}, {"member": "cell 7, site 71, In 26 (4 O)", "r²SCAN": -0.25, "LAK": -0.27, "HSE06": -0.3}, {"member": "cell 7, site 71, In 6 (5 O)", "r²SCAN": -0.44, "LAK": -0.49, "HSE06": -0.51}]}, {"quantity": "the O 1s shift of the most changed O within 4 Å at charge +2, with the hole, in eV", "methods_and_checks": ["Plane-wave PAW DFT in VASP 6.6.1, with the potentials In_d, Ga_d_GW, Zn, O and H, at 450 eV, in a periodic amorphous cell of about 72 metal atoms, made self-consistent at the one k-point (¼, ¼, ¼). Each run begins with a rough one in PBEsol, which in a charged cell gives a BRMIX warning, as it starts from neutral atoms. Every run is a single point at a structure that r²SCAN relaxed in our DFT code, in a cell that a learned potential had quenched. A defect's structure is a minimum from a search about one site. It needn't be the lowest there, nor its charge the stable one. The cell has one defect for about 100 O, and a uniform background cancels any charge. Its O are matched to the perfect film's by the least movement, which also names any vacant site, and a distance from the defect is from the nearest of that site and its H. r²SCAN and LAK are meta-GGAs, and HSE06 is a screened hybrid. A shift is a core electron's binding energy, as XPS sees it, less its element's mean in the perfect cell. An initial-state shift has no hole, and is that of the depth of r²SCAN's 1s level, for the metals too. A shift with the hole comes from the cost in total energy of taking an electron from one atom's O 1s, In 3d, Ga 2p or Zn 2p shell and out of the cell, while the valence electrons relax, without spin, and the atoms and the other core electrons are held. That cost less the 1s level's depth is set against its mean over eight O, or two atoms of that metal, drawn at random from the perfect cell, and the difference is added to the initial-state shift. A defect's cell is aligned with the perfect one on the levels of the half of the atoms that lie furthest from the defect. The atoms described are any hydroxyl's O, the nearest metal to any H on metal and, where electrons are trapped, the nearby metal or pair of metals whose spheres gain most s electrons in r²SCAN. Beside an H, those must also match the metals that hold the electrons in our DFT code. If that leaves no O or no metal, the most changed one is added, which is that within 4 Å whose 1s level the defect moves most, up or down. In, Ga and Zn count as bonded to O within 2.65, 2.35 and 2.5 Å, and to H within 2.45, 2.2 and 2.25, and H to O within 1.3. An initial-state shift can have the wrong sign beside a defect: in our first 450 or so defects, r²SCAN's hole added 0.4 to 1.0 eV at a hydroxyl, and took 0.3 to 1.0 eV from a metal with trapped electrons, 0.2 ± 0.1 from a hydride's metal and 0.1 ± 0.2 from an O beside a vacancy. Beside a charged defect that was alone, with no free carriers, the shifts would be roughly 0.2 eV higher for each positive charge and lower for each negative one, which can be 100% of them, and that isn't added. The few drawn atoms leave the zero of the shifts with a hole unsure by about 0.04 eV, or 8% of a shift of 0.5 eV. In five defects' cells, a cutoff of 600 eV or four k-points moved r²SCAN's shifts by at most 0.01 eV, or 2% of their mean size. Between gases, such shifts were within about 5% of those of PySCF with all electrons, though each metal had only two or three gases. No larger cell was tried, and no second code has repeated a film. Against hydroxyls' measured O 1s shifts in eight crystalline hydroxides and oxyhydroxides, r²SCAN's were 14% (0.16 eV) off on average, mostly too small, which passes our bar of 25%. LAK's and HSE06's were 12% off. In amorphous InGaZnO₄, ZnGa₂O₄ and ZnAl₂O₄, seven separations of O 1s from a metal's line, less the same in that metal's own oxide, were 92% (0.23 eV) off in r²SCAN, which misses that bar, though the sources themselves scatter by 0.1 to 0.3 eV. The shifts of metal–metal bonds in GaSe and InSe had the right sign and were 33% too small, but are too few for a test. No shift at a vacancy or a hydride was checked."], "members": [{"member": "cell 1, site 73, O 124 (InZn3)", "LAK": 0.33}, {"member": "cell 1, site 77, O 70 (InZn2)", "note": "Its form leaves a lasting rearrangement of the film.", "r²SCAN": 0.05, "LAK": 0.04, "HSE06": 0.07}, {"note": "Its form leaves a lasting rearrangement of the film. Its form lies over another that a wider search found at its site.", "HSE06": 0.6}, {"member": "cell 1, site 93, O 96 (InZn2)", "r²SCAN": -0.72, "LAK": -0.71, "HSE06": -0.76}, {"member": "cell 2, site 106, O 91 (In2Zn2)", "LAK": -0.4, "HSE06": -0.39}, {"member": "cell 2, site 87, O 102 (InGaZn)", "note": "Its form lies over another that a wider search found at its site.", "r²SCAN": 0.86, "LAK": 0.9, "HSE06": 0.92}, {"member": "cell 2, site 87, from a later search, O 87 (In3Zn)", "note": "Its form leaves a lasting rearrangement of the film.", "r²SCAN": 0.47, "LAK": 0.49, "HSE06": 0.54}, {"member": "cell 2, site 93, O 128 (In2Ga)", "note": "Its form leaves a lasting rearrangement of the film.", "r²SCAN": 0.78, "LAK": 0.82, "HSE06": 0.86}, {"member": "cell 2, site 97, O 80 (In2GaZn)", "note": "Its form lies over another that a wider search found at its site.", "LAK": 0.58, "HSE06": 0.59}, {"member": "cell 2, site 97, from a later search, O 97 (In2GaZn)", "r²SCAN": 0.72, "LAK": 0.75, "HSE06": 0.76}, {"member": "cell 3, site 115, O 117 (In4)", "r²SCAN": -0.5, "LAK": -0.48, "HSE06": -0.47}, {"member": "cell 3, site 116, O 86 (In4)", "r²SCAN": 0.66, "LAK": 0.7, "HSE06": 0.73}, {"member": "cell 3, site 140, O 88 (In2Zn)", "r²SCAN": -0.34, "LAK": -0.31}, {"member": "cell 3, site 75, O 74 (InGa2)", "r²SCAN": 0.39}, {"member": "cell 4, site 117, O 153 (In3Zn)", "note": "Its form leaves a lasting rearrangement of the film.", "r²SCAN": 0.54, "LAK": 0.56, "HSE06": 0.59}, {"r²SCAN": 0.61, "LAK": 0.63, "HSE06": 0.64}, {"note": "Its form lies over another that a wider search found at its site.", "r²SCAN": 0.68, "LAK": 0.74, "HSE06": 0.7}, {"member": "cell 4, site 93, O 83 (GaZn2)", "note": "Its form leaves a lasting rearrangement of the film.", "r²SCAN": -0.07, "LAK": -0.09}, {"member": "cell 5, site 114, O 122 (InGa2Zn)", "note": "Its form leaves a lasting rearrangement of the film. Its form lies over another that a wider search found at its site.", "r²SCAN": 0.74, "LAK": 0.76, "HSE06": 0.82}, {"member": "cell 5, site 114, from a later search, O 100 (In2Zn2)", "note": "Its form lies over another that a wider search found at its site.", "r²SCAN": -0.02, "LAK": -0.02, "HSE06": -0.02}, {"member": "cell 5, site 126, O 79 (InGaZn)", "r²SCAN": 0.92, "LAK": 0.96, "HSE06": 0.97}, {"note": "Its form leaves a lasting rearrangement of the film. Its form lies over another that a wider search found at its site.", "r²SCAN": 0.2}, {"member": "cell 5, site 159, O 92 (In3Zn)", "r²SCAN": 0.56, "LAK": 0.56, "HSE06": 0.62}, {"member": "cell 6, site 117, O 111 (InGaZn)", "r²SCAN": 0.88, "LAK": 0.9, "HSE06": 0.94}, {"member": "cell 6, site 137, O 154 (InGaZn2)", "note": "Its form leaves a lasting rearrangement of the film.", "r²SCAN": 1.08, "LAK": 1.1, "HSE06": 1.15}, {"member": "cell 6, site 78, O 115 (GaZn2)"}, {"member": "cell 6, site 87, O 76 (In2GaZn)", "note": "Its form leaves a lasting rearrangement of the film.", "LAK": 0.39}, {"member": "cell 7, site 105, O 102 (In2Zn2)", "r²SCAN": 0.22, "LAK": 0.21}, {"member": "cell 7, site 113, O 83 (InGaZn2)", "note": "Its form leaves a lasting rearrangement of the film.", "r²SCAN": 0.69, "LAK": 0.67, "HSE06": 0.71}, {"member": "cell 7, site 159, O 108 (In2GaZn)", "r²SCAN": 0.45, "LAK": 0.46, "HSE06": 0.48}, {"member": "cell 7, site 71, O 96 (In2Ga)", "note": "Its form leaves a lasting rearrangement of the film.", "r²SCAN": 0.25, "LAK": 0.28, "HSE06": 0.27}]}, {"quantity": "the O 1s shift of the most changed O within 4 Å at charge 0, with the hole, in eV", "methods_and_checks": ["Plane-wave PAW DFT in VASP 6.6.1, with the potentials In_d, Ga_d_GW, Zn, O and H, at 450 eV, in a periodic amorphous cell of about 72 metal atoms, made self-consistent at the one k-point (¼, ¼, ¼). Each run begins with a rough one in PBEsol, which in a charged cell gives a BRMIX warning, as it starts from neutral atoms. Every run is a single point at a structure that r²SCAN relaxed in our DFT code, in a cell that a learned potential had quenched. A defect's structure is a minimum from a search about one site. It needn't be the lowest there, nor its charge the stable one. The cell has one defect for about 100 O, and a uniform background cancels any charge. Its O are matched to the perfect film's by the least movement, which also names any vacant site, and a distance from the defect is from the nearest of that site and its H. r²SCAN and LAK are meta-GGAs, and HSE06 is a screened hybrid. A shift is a core electron's binding energy, as XPS sees it, less its element's mean in the perfect cell. An initial-state shift has no hole, and is that of the depth of r²SCAN's 1s level, for the metals too. A shift with the hole comes from the cost in total energy of taking an electron from one atom's O 1s, In 3d, Ga 2p or Zn 2p shell and out of the cell, while the valence electrons relax, without spin, and the atoms and the other core electrons are held. That cost less the 1s level's depth is set against its mean over eight O, or two atoms of that metal, drawn at random from the perfect cell, and the difference is added to the initial-state shift. A defect's cell is aligned with the perfect one on the levels of the half of the atoms that lie furthest from the defect. The atoms described are any hydroxyl's O, the nearest metal to any H on metal and, where electrons are trapped, the nearby metal or pair of metals whose spheres gain most s electrons in r²SCAN. Beside an H, those must also match the metals that hold the electrons in our DFT code. If that leaves no O or no metal, the most changed one is added, which is that within 4 Å whose 1s level the defect moves most, up or down. In, Ga and Zn count as bonded to O within 2.65, 2.35 and 2.5 Å, and to H within 2.45, 2.2 and 2.25, and H to O within 1.3. An initial-state shift can have the wrong sign beside a defect: in our first 450 or so defects, r²SCAN's hole added 0.4 to 1.0 eV at a hydroxyl, and took 0.3 to 1.0 eV from a metal with trapped electrons, 0.2 ± 0.1 from a hydride's metal and 0.1 ± 0.2 from an O beside a vacancy. Beside a charged defect that was alone, with no free carriers, the shifts would be roughly 0.2 eV higher for each positive charge and lower for each negative one, which can be 100% of them, and that isn't added. The few drawn atoms leave the zero of the shifts with a hole unsure by about 0.04 eV, or 8% of a shift of 0.5 eV. In five defects' cells, a cutoff of 600 eV or four k-points moved r²SCAN's shifts by at most 0.01 eV, or 2% of their mean size. Between gases, such shifts were within about 5% of those of PySCF with all electrons, though each metal had only two or three gases. No larger cell was tried, and no second code has repeated a film. Against hydroxyls' measured O 1s shifts in eight crystalline hydroxides and oxyhydroxides, r²SCAN's were 14% (0.16 eV) off on average, mostly too small, which passes our bar of 25%. LAK's and HSE06's were 12% off. In amorphous InGaZnO₄, ZnGa₂O₄ and ZnAl₂O₄, seven separations of O 1s from a metal's line, less the same in that metal's own oxide, were 92% (0.23 eV) off in r²SCAN, which misses that bar, though the sources themselves scatter by 0.1 to 0.3 eV. The shifts of metal–metal bonds in GaSe and InSe had the right sign and were 33% too small, but are too few for a test. No shift at a vacancy or a hydride was checked."], "members": [{"member": "cell 1, site 73, O 142 (InGa2)", "r²SCAN": 0.05, "LAK": 0.04, "HSE06": 0.06}, {"member": "cell 1, site 77, O 151 (In4)", "r²SCAN": 0.05, "LAK": 0.02, "HSE06": 0.07}, {"member": "cell 1, site 81, O 147 (Ga2Zn)"}, {"member": "cell 1, site 93, O 145 (In2Zn2)", "note": "Its form is shallow in r²SCAN, and may ionise in a larger cell.", "r²SCAN": 0.46, "LAK": 0.43, "HSE06": 0.49}, {"member": "cell 2, site 106, O 91 (In2Zn2)", "HSE06": 0.1}, {"member": "cell 2, site 87, O 71 (InGaZn2)", "r²SCAN": 0.16, "HSE06": 0.16}, {"member": "cell 2, site 93, O 139 (InGa2)"}, {"member": "cell 2, site 97, O 133 (In2Zn2)", "r²SCAN": -0.28, "HSE06": -0.28}, {"member": "cell 3, site 115, O 137 (Ga2Zn)", "r²SCAN": 0.49, "LAK": 0.48, "HSE06": 0.5}, {"r²SCAN": -0.04, "LAK": -0.06, "HSE06": -0.05}, {"r²SCAN": 0.01, "LAK": 0.01, "HSE06": 0.01}, {"member": "cell 3, site 75, O 127 (In2Zn)", "r²SCAN": -0.49, "LAK": -0.47, "HSE06": -0.5}, {"member": "cell 4, site 117, O 87 (Ga2Zn)", "note": "Its form is shallow in r²SCAN, and may ionise in a larger cell.", "LAK": -0.12, "HSE06": -0.16}, {"note": "Its form is shallow in r²SCAN, and may ionise in a larger cell.", "r²SCAN": 0.06, "LAK": 0.05, "HSE06": 0.02}, {"member": "cell 4, site 93, O 85 (InZn2)", "r²SCAN": -0.49, "LAK": -0.52, "HSE06": -0.53}, {"member": "cell 5, site 114, O 71 (In2GaZn)", "note": "Its form leaves a lasting rearrangement of the film.", "r²SCAN": -0.03, "LAK": -0.02, "HSE06": -0.03}, {"LAK": 0.4, "HSE06": 0.43}, {"member": "cell 5, site 159, O 110 (GaZn4)", "r²SCAN": 0.03, "LAK": 0.0, "HSE06": 0.01}, {"member": "cell 6, site 117, O 111 (InGaZn)", "r²SCAN": -0.21, "LAK": -0.21}, {"member": "cell 6, site 137, O 127 (InGa2)", "note": "Its form is shallow in r²SCAN, and may ionise in a larger cell.", "LAK": 0.21, "HSE06": 0.22}, {"member": "cell 6, site 78, O 115 (GaZn2)", "r²SCAN": -0.43, "LAK": -0.44, "HSE06": -0.48}, {"member": "cell 6, site 87, O 76 (In2GaZn)", "r²SCAN": 0.18, "LAK": 0.21, "HSE06": 0.17}, {"member": "cell 7, site 105, O 127 (GaZn2)", "note": "Its form is shallow in r²SCAN, and may ionise in a larger cell.", "r²SCAN": -0.28, "HSE06": -0.34}, {"member": "cell 7, site 113, O 119 (In2Ga)", "r²SCAN": -0.04, "LAK": -0.05, "HSE06": -0.04}, {"member": "cell 7, site 159, O 126 (In2Ga)", "r²SCAN": 0.02, "LAK": 0.03, "HSE06": 0.03}, {"member": "cell 7, site 71, O 86 (In2GaZn)", "r²SCAN": -0.04, "LAK": -0.04, "HSE06": -0.07}]}, {"quantity": "the Zn 2p shift of the most changed metal within 4 Å at charge +2, with the hole, in eV", "methods_and_checks": ["Plane-wave PAW DFT in VASP 6.6.1, with the potentials In_d, Ga_d_GW, Zn, O and H, at 450 eV, in a periodic amorphous cell of about 72 metal atoms, made self-consistent at the one k-point (¼, ¼, ¼). Each run begins with a rough one in PBEsol, which in a charged cell gives a BRMIX warning, as it starts from neutral atoms. Every run is a single point at a structure that r²SCAN relaxed in our DFT code, in a cell that a learned potential had quenched. A defect's structure is a minimum from a search about one site. It needn't be the lowest there, nor its charge the stable one. The cell has one defect for about 100 O, and a uniform background cancels any charge. Its O are matched to the perfect film's by the least movement, which also names any vacant site, and a distance from the defect is from the nearest of that site and its H. r²SCAN and LAK are meta-GGAs, and HSE06 is a screened hybrid. A shift is a core electron's binding energy, as XPS sees it, less its element's mean in the perfect cell. An initial-state shift has no hole, and is that of the depth of r²SCAN's 1s level, for the metals too. A shift with the hole comes from the cost in total energy of taking an electron from one atom's O 1s, In 3d, Ga 2p or Zn 2p shell and out of the cell, while the valence electrons relax, without spin, and the atoms and the other core electrons are held. That cost less the 1s level's depth is set against its mean over eight O, or two atoms of that metal, drawn at random from the perfect cell, and the difference is added to the initial-state shift. A defect's cell is aligned with the perfect one on the levels of the half of the atoms that lie furthest from the defect. The atoms described are any hydroxyl's O, the nearest metal to any H on metal and, where electrons are trapped, the nearby metal or pair of metals whose spheres gain most s electrons in r²SCAN. Beside an H, those must also match the metals that hold the electrons in our DFT code. If that leaves no O or no metal, the most changed one is added, which is that within 4 Å whose 1s level the defect moves most, up or down. In, Ga and Zn count as bonded to O within 2.65, 2.35 and 2.5 Å, and to H within 2.45, 2.2 and 2.25, and H to O within 1.3. An initial-state shift can have the wrong sign beside a defect: in our first 450 or so defects, r²SCAN's hole added 0.4 to 1.0 eV at a hydroxyl, and took 0.3 to 1.0 eV from a metal with trapped electrons, 0.2 ± 0.1 from a hydride's metal and 0.1 ± 0.2 from an O beside a vacancy. Beside a charged defect that was alone, with no free carriers, the shifts would be roughly 0.2 eV higher for each positive charge and lower for each negative one, which can be 100% of them, and that isn't added. The few drawn atoms leave the zero of the shifts with a hole unsure by about 0.04 eV, or 8% of a shift of 0.5 eV. In five defects' cells, a cutoff of 600 eV or four k-points moved r²SCAN's shifts by at most 0.01 eV, or 2% of their mean size. Between gases, such shifts were within about 5% of those of PySCF with all electrons, though each metal had only two or three gases. No larger cell was tried, and no second code has repeated a film. Against hydroxyls' measured O 1s shifts in eight crystalline hydroxides and oxyhydroxides, r²SCAN's were 14% (0.16 eV) off on average, mostly too small, which passes our bar of 25%. LAK's and HSE06's were 12% off. In amorphous InGaZnO₄, ZnGa₂O₄ and ZnAl₂O₄, seven separations of O 1s from a metal's line, less the same in that metal's own oxide, were 92% (0.23 eV) off in r²SCAN, which misses that bar, though the sources themselves scatter by 0.1 to 0.3 eV. The shifts of metal–metal bonds in GaSe and InSe had the right sign and were 33% too small, but are too few for a test. No shift at a vacancy or a hydride was checked."], "members": [{"member": "cell 1, site 73, Zn 68 (4 O)", "r²SCAN": 0.49, "LAK": 0.5, "HSE06": 0.52}, {"member": "cell 1, site 81, Zn 57 (4 O)", "note": "Its form leaves a lasting rearrangement of the film. Its form lies over another that a wider search found at its site."}, {"member": "cell 1, site 93, Zn 44 (4 O)", "LAK": 0.14}, {"member": "cell 2, site 106, Zn 58 (4 O)", "r²SCAN": -0.16, "LAK": -0.19, "HSE06": -0.17}, {"member": "cell 2, site 87, from a later search, Zn 60 (4 O)", "note": "Its form leaves a lasting rearrangement of the film.", "r²SCAN": 0.34, "HSE06": 0.39}, {"member": "cell 4, site 93, Zn 42 (4 O)", "note": "Its form leaves a lasting rearrangement of the film.", "r²SCAN": -0.94, "LAK": -1.02, "HSE06": -0.96}, {"member": "cell 6, site 117, Zn 66 (3 O)", "r²SCAN": 1.17, "LAK": 1.19, "HSE06": 1.25}, {"member": "cell 6, site 137, Zn 53 (4 O)", "note": "Its form leaves a lasting rearrangement of the film.", "HSE06": 0.29}, {"member": "cell 6, site 78, Zn 68 (3 O)", "r²SCAN": 0.69, "LAK": 0.68, "HSE06": 0.71}, {"member": "cell 7, site 105, Zn 42 (3 O)", "r²SCAN": 0.93, "LAK": 0.89, "HSE06": 1.03}, {"member": "cell 7, site 113, Zn 44 (4 O)", "note": "Its form leaves a lasting rearrangement of the film.", "r²SCAN": 0.01, "LAK": -0.04, "HSE06": 0.04}, {"member": "cell 7, site 159, Zn 69 (4 O)", "r²SCAN": 0.4, "LAK": 0.4, "HSE06": 0.46}]}, {"quantity": "the In 3d shift of the most changed metal within 4 Å at charge +2, with the hole, in eV", "methods_and_checks": ["Plane-wave PAW DFT in VASP 6.6.1, with the potentials In_d, Ga_d_GW, Zn, O and H, at 450 eV, in a periodic amorphous cell of about 72 metal atoms, made self-consistent at the one k-point (¼, ¼, ¼). Each run begins with a rough one in PBEsol, which in a charged cell gives a BRMIX warning, as it starts from neutral atoms. Every run is a single point at a structure that r²SCAN relaxed in our DFT code, in a cell that a learned potential had quenched. A defect's structure is a minimum from a search about one site. It needn't be the lowest there, nor its charge the stable one. The cell has one defect for about 100 O, and a uniform background cancels any charge. Its O are matched to the perfect film's by the least movement, which also names any vacant site, and a distance from the defect is from the nearest of that site and its H. r²SCAN and LAK are meta-GGAs, and HSE06 is a screened hybrid. A shift is a core electron's binding energy, as XPS sees it, less its element's mean in the perfect cell. An initial-state shift has no hole, and is that of the depth of r²SCAN's 1s level, for the metals too. A shift with the hole comes from the cost in total energy of taking an electron from one atom's O 1s, In 3d, Ga 2p or Zn 2p shell and out of the cell, while the valence electrons relax, without spin, and the atoms and the other core electrons are held. That cost less the 1s level's depth is set against its mean over eight O, or two atoms of that metal, drawn at random from the perfect cell, and the difference is added to the initial-state shift. A defect's cell is aligned with the perfect one on the levels of the half of the atoms that lie furthest from the defect. The atoms described are any hydroxyl's O, the nearest metal to any H on metal and, where electrons are trapped, the nearby metal or pair of metals whose spheres gain most s electrons in r²SCAN. Beside an H, those must also match the metals that hold the electrons in our DFT code. If that leaves no O or no metal, the most changed one is added, which is that within 4 Å whose 1s level the defect moves most, up or down. In, Ga and Zn count as bonded to O within 2.65, 2.35 and 2.5 Å, and to H within 2.45, 2.2 and 2.25, and H to O within 1.3. An initial-state shift can have the wrong sign beside a defect: in our first 450 or so defects, r²SCAN's hole added 0.4 to 1.0 eV at a hydroxyl, and took 0.3 to 1.0 eV from a metal with trapped electrons, 0.2 ± 0.1 from a hydride's metal and 0.1 ± 0.2 from an O beside a vacancy. Beside a charged defect that was alone, with no free carriers, the shifts would be roughly 0.2 eV higher for each positive charge and lower for each negative one, which can be 100% of them, and that isn't added. The few drawn atoms leave the zero of the shifts with a hole unsure by about 0.04 eV, or 8% of a shift of 0.5 eV. In five defects' cells, a cutoff of 600 eV or four k-points moved r²SCAN's shifts by at most 0.01 eV, or 2% of their mean size. Between gases, such shifts were within about 5% of those of PySCF with all electrons, though each metal had only two or three gases. No larger cell was tried, and no second code has repeated a film. Against hydroxyls' measured O 1s shifts in eight crystalline hydroxides and oxyhydroxides, r²SCAN's were 14% (0.16 eV) off on average, mostly too small, which passes our bar of 25%. LAK's and HSE06's were 12% off. In amorphous InGaZnO₄, ZnGa₂O₄ and ZnAl₂O₄, seven separations of O 1s from a metal's line, less the same in that metal's own oxide, were 92% (0.23 eV) off in r²SCAN, which misses that bar, though the sources themselves scatter by 0.1 to 0.3 eV. The shifts of metal–metal bonds in GaSe and InSe had the right sign and were 33% too small, but are too few for a test. No shift at a vacancy or a hydride was checked."], "members": [{"member": "cell 1, site 77, In 7 (4 O)", "note": "Its form leaves a lasting rearrangement of the film.", "r²SCAN": 0.71, "LAK": 0.71, "HSE06": 0.88}, {"member": "cell 2, site 87, In 15 (6 O)", "note": "Its form lies over another that a wider search found at its site.", "r²SCAN": 0.79, "LAK": 0.84, "HSE06": 0.84}, {"member": "cell 2, site 93, In 24 (5 O)", "note": "Its form leaves a lasting rearrangement of the film.", "r²SCAN": 0.67, "LAK": 0.68, "HSE06": 0.71}, {"member": "cell 2, site 97, In 1 (5 O)", "note": "Its form lies over another that a wider search found at its site.", "r²SCAN": 0.7, "LAK": 0.71, "HSE06": 0.8}, {"member": "cell 2, site 97, from a later search, In 1 (4 O)", "r²SCAN": 0.45, "LAK": 0.43, "HSE06": 0.49}, {"member": "cell 3, site 115, In 18 (4 O)", "r²SCAN": 0.56, "HSE06": 0.65}, {"member": "cell 3, site 116, In 24 (4 O)", "LAK": 0.34}, {"member": "cell 3, site 140, In 11 (5 O)", "r²SCAN": 0.14, "HSE06": 0.2}, {"member": "cell 4, site 117, In 4 (6 O)", "note": "Its form leaves a lasting rearrangement of the film.", "r²SCAN": 0.34}, {"r²SCAN": 0.44, "LAK": 0.44, "HSE06": 0.46}, {"member": "cell 5, site 126, In 20 (4 O)", "r²SCAN": 0.97, "LAK": 1.01, "HSE06": 1.04}, {"note": "Its form leaves a lasting rearrangement of the film. Its form lies over another that a wider search found at its site."}, {"member": "cell 5, site 159, In 8 (4 O)", "r²SCAN": 1.03, "LAK": 1.03, "HSE06": 1.14}, {"member": "cell 6, site 87, In 12 (5 O)", "note": "Its form leaves a lasting rearrangement of the film.", "LAK": 0.31, "HSE06": 0.34}, {"member": "cell 7, site 71, In 6 (5 O)", "note": "Its form leaves a lasting rearrangement of the film.", "r²SCAN": 0.4, "HSE06": 0.43}]}, {"quantity": "the Zn 2p shift of a metal with a share of the trapped electrons at charge 0, with the hole, in eV", "methods_and_checks": ["Plane-wave PAW DFT in VASP 6.6.1, with the potentials In_d, Ga_d_GW, Zn, O and H, at 450 eV, in a periodic amorphous cell of about 72 metal atoms, made self-consistent at the one k-point (¼, ¼, ¼). Each run begins with a rough one in PBEsol, which in a charged cell gives a BRMIX warning, as it starts from neutral atoms. Every run is a single point at a structure that r²SCAN relaxed in our DFT code, in a cell that a learned potential had quenched. A defect's structure is a minimum from a search about one site. It needn't be the lowest there, nor its charge the stable one. The cell has one defect for about 100 O, and a uniform background cancels any charge. Its O are matched to the perfect film's by the least movement, which also names any vacant site, and a distance from the defect is from the nearest of that site and its H. r²SCAN and LAK are meta-GGAs, and HSE06 is a screened hybrid. A shift is a core electron's binding energy, as XPS sees it, less its element's mean in the perfect cell. An initial-state shift has no hole, and is that of the depth of r²SCAN's 1s level, for the metals too. A shift with the hole comes from the cost in total energy of taking an electron from one atom's O 1s, In 3d, Ga 2p or Zn 2p shell and out of the cell, while the valence electrons relax, without spin, and the atoms and the other core electrons are held. That cost less the 1s level's depth is set against its mean over eight O, or two atoms of that metal, drawn at random from the perfect cell, and the difference is added to the initial-state shift. A defect's cell is aligned with the perfect one on the levels of the half of the atoms that lie furthest from the defect. The atoms described are any hydroxyl's O, the nearest metal to any H on metal and, where electrons are trapped, the nearby metal or pair of metals whose spheres gain most s electrons in r²SCAN. Beside an H, those must also match the metals that hold the electrons in our DFT code. If that leaves no O or no metal, the most changed one is added, which is that within 4 Å whose 1s level the defect moves most, up or down. In, Ga and Zn count as bonded to O within 2.65, 2.35 and 2.5 Å, and to H within 2.45, 2.2 and 2.25, and H to O within 1.3. An initial-state shift can have the wrong sign beside a defect: in our first 450 or so defects, r²SCAN's hole added 0.4 to 1.0 eV at a hydroxyl, and took 0.3 to 1.0 eV from a metal with trapped electrons, 0.2 ± 0.1 from a hydride's metal and 0.1 ± 0.2 from an O beside a vacancy. Beside a charged defect that was alone, with no free carriers, the shifts would be roughly 0.2 eV higher for each positive charge and lower for each negative one, which can be 100% of them, and that isn't added. The few drawn atoms leave the zero of the shifts with a hole unsure by about 0.04 eV, or 8% of a shift of 0.5 eV. In five defects' cells, a cutoff of 600 eV or four k-points moved r²SCAN's shifts by at most 0.01 eV, or 2% of their mean size. Between gases, such shifts were within about 5% of those of PySCF with all electrons, though each metal had only two or three gases. No larger cell was tried, and no second code has repeated a film. Against hydroxyls' measured O 1s shifts in eight crystalline hydroxides and oxyhydroxides, r²SCAN's were 14% (0.16 eV) off on average, mostly too small, which passes our bar of 25%. LAK's and HSE06's were 12% off. In amorphous InGaZnO₄, ZnGa₂O₄ and ZnAl₂O₄, seven separations of O 1s from a metal's line, less the same in that metal's own oxide, were 92% (0.23 eV) off in r²SCAN, which misses that bar, though the sources themselves scatter by 0.1 to 0.3 eV. The shifts of metal–metal bonds in GaSe and InSe had the right sign and were 33% too small, but are too few for a test. No shift at a vacancy or a hydride was checked."], "members": [{"member": "cell 1, site 81, Zn 48 (3 O)", "r²SCAN": 0.06, "LAK": 0.04, "HSE06": 0.0}, {"member": "cell 1, site 81, Zn 69 (3 O)", "r²SCAN": -0.2}, {"member": "cell 1, site 93, Zn 66 (3 O)", "note": "Its form is shallow in r²SCAN, and may ionise in a larger cell.", "r²SCAN": -0.18, "LAK": -0.27, "HSE06": -0.29}, {"member": "cell 2, site 93, Zn 44 (2 O)", "r²SCAN": 0.34, "LAK": 0.31}, {"member": "cell 3, site 140, Zn 47 (3 O)", "LAK": 0.2, "HSE06": 0.21}, {"member": "cell 4, site 93, Zn 68 (3 O)", "r²SCAN": 0.04, "LAK": -0.02, "HSE06": 0.02}, {"member": "cell 5, site 114, Zn 46 (4 O)", "note": "Its form leaves a lasting rearrangement of the film.", "r²SCAN": -0.1, "LAK": -0.12, "HSE06": -0.19}, {"member": "cell 5, site 159, Zn 64 (3 O)", "r²SCAN": 0.29, "HSE06": 0.22}, {"member": "cell 7, site 113, Zn 66 (3 O)", "HSE06": -0.31}, {"member": "cell 7, site 159, Zn 69 (2 O)", "r²SCAN": 0.21, "HSE06": 0.19}]}, {"quantity": "the Ga 2p shift of a metal with a share of the trapped electrons at charge 0, with the hole, in eV", "methods_and_checks": ["Plane-wave PAW DFT in VASP 6.6.1, with the potentials In_d, Ga_d_GW, Zn, O and H, at 450 eV, in a periodic amorphous cell of about 72 metal atoms, made self-consistent at the one k-point (¼, ¼, ¼). Each run begins with a rough one in PBEsol, which in a charged cell gives a BRMIX warning, as it starts from neutral atoms. Every run is a single point at a structure that r²SCAN relaxed in our DFT code, in a cell that a learned potential had quenched. A defect's structure is a minimum from a search about one site. It needn't be the lowest there, nor its charge the stable one. The cell has one defect for about 100 O, and a uniform background cancels any charge. Its O are matched to the perfect film's by the least movement, which also names any vacant site, and a distance from the defect is from the nearest of that site and its H. r²SCAN and LAK are meta-GGAs, and HSE06 is a screened hybrid. A shift is a core electron's binding energy, as XPS sees it, less its element's mean in the perfect cell. An initial-state shift has no hole, and is that of the depth of r²SCAN's 1s level, for the metals too. A shift with the hole comes from the cost in total energy of taking an electron from one atom's O 1s, In 3d, Ga 2p or Zn 2p shell and out of the cell, while the valence electrons relax, without spin, and the atoms and the other core electrons are held. That cost less the 1s level's depth is set against its mean over eight O, or two atoms of that metal, drawn at random from the perfect cell, and the difference is added to the initial-state shift. A defect's cell is aligned with the perfect one on the levels of the half of the atoms that lie furthest from the defect. The atoms described are any hydroxyl's O, the nearest metal to any H on metal and, where electrons are trapped, the nearby metal or pair of metals whose spheres gain most s electrons in r²SCAN. Beside an H, those must also match the metals that hold the electrons in our DFT code. If that leaves no O or no metal, the most changed one is added, which is that within 4 Å whose 1s level the defect moves most, up or down. In, Ga and Zn count as bonded to O within 2.65, 2.35 and 2.5 Å, and to H within 2.45, 2.2 and 2.25, and H to O within 1.3. An initial-state shift can have the wrong sign beside a defect: in our first 450 or so defects, r²SCAN's hole added 0.4 to 1.0 eV at a hydroxyl, and took 0.3 to 1.0 eV from a metal with trapped electrons, 0.2 ± 0.1 from a hydride's metal and 0.1 ± 0.2 from an O beside a vacancy. Beside a charged defect that was alone, with no free carriers, the shifts would be roughly 0.2 eV higher for each positive charge and lower for each negative one, which can be 100% of them, and that isn't added. The few drawn atoms leave the zero of the shifts with a hole unsure by about 0.04 eV, or 8% of a shift of 0.5 eV. In five defects' cells, a cutoff of 600 eV or four k-points moved r²SCAN's shifts by at most 0.01 eV, or 2% of their mean size. Between gases, such shifts were within about 5% of those of PySCF with all electrons, though each metal had only two or three gases. No larger cell was tried, and no second code has repeated a film. Against hydroxyls' measured O 1s shifts in eight crystalline hydroxides and oxyhydroxides, r²SCAN's were 14% (0.16 eV) off on average, mostly too small, which passes our bar of 25%. LAK's and HSE06's were 12% off. In amorphous InGaZnO₄, ZnGa₂O₄ and ZnAl₂O₄, seven separations of O 1s from a metal's line, less the same in that metal's own oxide, were 92% (0.23 eV) off in r²SCAN, which misses that bar, though the sources themselves scatter by 0.1 to 0.3 eV. The shifts of metal–metal bonds in GaSe and InSe had the right sign and were 33% too small, but are too few for a test. No shift at a vacancy or a hydride was checked."], "members": [{"member": "cell 2, site 106, Ga 30 (3 O)", "r²SCAN": -0.02, "LAK": -0.04, "HSE06": -0.02}, {"member": "cell 2, site 106, Ga 38 (3 O)", "LAK": -0.39}, {"member": "cell 2, site 87, Ga 35 (4 O)", "r²SCAN": -0.22, "HSE06": -0.2}, {"member": "cell 2, site 97, Ga 32 (4 O)", "HSE06": -0.4}, {"member": "cell 3, site 115, Ga 38 (3 O)", "LAK": -0.25, "HSE06": -0.25}, {"member": "cell 3, site 116, Ga 41 (3 O)", "LAK": -0.31, "HSE06": -0.34}, {"member": "cell 3, site 75, Ga 31 (3 O)", "r²SCAN": -0.27, "LAK": -0.28, "HSE06": -0.29}, {"member": "cell 3, site 75, Ga 34 (3 O)", "r²SCAN": 0.14, "HSE06": 0.14}, {"note": "Its form is shallow in r²SCAN, and may ionise in a larger cell.", "r²SCAN": -0.92, "LAK": -0.96, "HSE06": -1.0}, {"member": "cell 5, site 114, Ga 33 (3 O)", "note": "Its form leaves a lasting rearrangement of the film.", "r²SCAN": -0.39, "LAK": -0.39, "HSE06": -0.46}, {"r²SCAN": -0.08, "LAK": -0.1, "HSE06": -0.06}, {"member": "cell 5, site 159, Ga 29 (3 O)", "r²SCAN": -0.74, "LAK": -0.78, "HSE06": -0.81}, {"member": "cell 7, site 113, Ga 41 (3 O)", "LAK": -0.62, "HSE06": -0.63}, {"member": "cell 7, site 159, Ga 34 (3 O)", "r²SCAN": -0.27, "LAK": -0.28, "HSE06": -0.3}]}, {"quantity": "the Ga 2p shift of the most changed metal within 4 Å at charge +2, with the hole, in eV", "methods_and_checks": ["Plane-wave PAW DFT in VASP 6.6.1, with the potentials In_d, Ga_d_GW, Zn, O and H, at 450 eV, in a periodic amorphous cell of about 72 metal atoms, made self-consistent at the one k-point (¼, ¼, ¼). Each run begins with a rough one in PBEsol, which in a charged cell gives a BRMIX warning, as it starts from neutral atoms. Every run is a single point at a structure that r²SCAN relaxed in our DFT code, in a cell that a learned potential had quenched. A defect's structure is a minimum from a search about one site. It needn't be the lowest there, nor its charge the stable one. The cell has one defect for about 100 O, and a uniform background cancels any charge. Its O are matched to the perfect film's by the least movement, which also names any vacant site, and a distance from the defect is from the nearest of that site and its H. r²SCAN and LAK are meta-GGAs, and HSE06 is a screened hybrid. A shift is a core electron's binding energy, as XPS sees it, less its element's mean in the perfect cell. An initial-state shift has no hole, and is that of the depth of r²SCAN's 1s level, for the metals too. A shift with the hole comes from the cost in total energy of taking an electron from one atom's O 1s, In 3d, Ga 2p or Zn 2p shell and out of the cell, while the valence electrons relax, without spin, and the atoms and the other core electrons are held. That cost less the 1s level's depth is set against its mean over eight O, or two atoms of that metal, drawn at random from the perfect cell, and the difference is added to the initial-state shift. A defect's cell is aligned with the perfect one on the levels of the half of the atoms that lie furthest from the defect. The atoms described are any hydroxyl's O, the nearest metal to any H on metal and, where electrons are trapped, the nearby metal or pair of metals whose spheres gain most s electrons in r²SCAN. Beside an H, those must also match the metals that hold the electrons in our DFT code. If that leaves no O or no metal, the most changed one is added, which is that within 4 Å whose 1s level the defect moves most, up or down. In, Ga and Zn count as bonded to O within 2.65, 2.35 and 2.5 Å, and to H within 2.45, 2.2 and 2.25, and H to O within 1.3. An initial-state shift can have the wrong sign beside a defect: in our first 450 or so defects, r²SCAN's hole added 0.4 to 1.0 eV at a hydroxyl, and took 0.3 to 1.0 eV from a metal with trapped electrons, 0.2 ± 0.1 from a hydride's metal and 0.1 ± 0.2 from an O beside a vacancy. Beside a charged defect that was alone, with no free carriers, the shifts would be roughly 0.2 eV higher for each positive charge and lower for each negative one, which can be 100% of them, and that isn't added. The few drawn atoms leave the zero of the shifts with a hole unsure by about 0.04 eV, or 8% of a shift of 0.5 eV. In five defects' cells, a cutoff of 600 eV or four k-points moved r²SCAN's shifts by at most 0.01 eV, or 2% of their mean size. Between gases, such shifts were within about 5% of those of PySCF with all electrons, though each metal had only two or three gases. No larger cell was tried, and no second code has repeated a film. Against hydroxyls' measured O 1s shifts in eight crystalline hydroxides and oxyhydroxides, r²SCAN's were 14% (0.16 eV) off on average, mostly too small, which passes our bar of 25%. LAK's and HSE06's were 12% off. In amorphous InGaZnO₄, ZnGa₂O₄ and ZnAl₂O₄, seven separations of O 1s from a metal's line, less the same in that metal's own oxide, were 92% (0.23 eV) off in r²SCAN, which misses that bar, though the sources themselves scatter by 0.1 to 0.3 eV. The shifts of metal–metal bonds in GaSe and InSe had the right sign and were 33% too small, but are too few for a test. No shift at a vacancy or a hydride was checked."], "members": [{"member": "cell 3, site 75, Ga 34 (4 O)", "r²SCAN": 0.68, "LAK": 0.69, "HSE06": 0.74}, {"note": "Its form lies over another that a wider search found at its site.", "HSE06": 0.39}, {"member": "cell 5, site 114, Ga 37 (4 O)", "note": "Its form leaves a lasting rearrangement of the film. Its form lies over another that a wider search found at its site.", "LAK": 0.58, "HSE06": 0.58}, {"member": "cell 5, site 114, from a later search, Ga 37 (4 O)", "note": "Its form lies over another that a wider search found at its site.", "r²SCAN": 0.27, "HSE06": 0.27}]}]}